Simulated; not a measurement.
{"formula": "Rb2PuO4", "space_group": "I4/mmm", "property": "effective masses", "method": {"name": "r²SCAN without spin–orbit coupling or phonons, as the bare bands' conductivity masses, averaged over each edge's carriers at 300 K", "program": "The DFT code and BoltzTraP2 26.3.1"}, "notes": ["A carrier's mass is the harmonic mean over directions.", "The distance to the next band is the least at one k-point, among the states within 0.1 eV of the edge.", "The moments are held in their order, which a real crystal may have lost at 300 K. Another order, even of nearly the same energy, can halve or double a heavy mass.", "Values are capped at 50 mₑ. A heavier mass is only rough, and the interpolation's noise can make it far too light.", "In reality an actinide's 5f bands are much changed by spin–orbit coupling and by correlation, which are left out, so the figures for any edge that is made of them are only a rough guide.", "The remaining notes are on the crystal's structure and ground state.", "A partly filled 5f shell has several states in r²SCAN, and a calculation can end in one that is up to 0.1 eV per atom above the lowest, with another gap and another ranking of the magnetic orders.", "r²SCAN puts the filled 5f levels of plutonium too high and the empty ones too low, so the real gap may be much wider than r²SCAN's, as it was by 1.5 to 2 eV in our tests of three dioxides.", "The ground state's two gaps alone don't show whether spin–orbit coupling has inverted the bands.", "With spin–orbit coupling a gap in r²SCAN is usually too narrow, unless the bands are inverted, so it needn't be nearer the real one than the gap without.", "r²SCAN can choose the wrong magnetic order, or give one to a crystal that really has none."], "caution": "Some of these results are doubtful; see the notes after them.", "structure": {"cell": {"a": 4.339, "c": 13.778}, "sites": [["Rb", "4e", 0, 0, 0.3496], ["Pu", "2a", 0, 0, 0], ["O", "4c", 0, 0.5, 0], ["O", "4e", 0, 0, 0.1366]], "relaxed_in": "r²SCAN", "starting_structure": "a calculated one from the Materials Project"}, "values": {"electron_mass_mₑ": 4.1, "electron_masses_by_direction_mₑ": {"in the ab plane": 2.7, "along c": "over 50"}, "electron_density_of_states_mass_mₑ": 9.8, "effective_density_of_conduction_states_at_300_K_per_cm3": 7.7e+20, "distance_to_the_next_conduction_band_of_its_spin_eV": 0.0, "hole_mass_mₑ": 12, "hole_masses_by_direction_mₑ": {"in the ab plane": 8.2, "along c": "over 50"}, "hole_density_of_states_mass_mₑ": 13, "effective_density_of_valence_states_at_300_K_per_cm3": 1.2e+21, "distance_to_the_next_valence_band_of_its_spin_eV": 0.81}, "ground_state": {"method": "r²SCAN", "program": "dft", "energy_above_hull_meV_per_atom": 0, "magnetic_order": "antiferromagnetic"}, "notes_on_the_results": {"notes": ["Spin–orbit coupling, which is left out, takes much of r²SCAN's gap, so the real masses may be far from these, and even several times lighter.", "Electrons: 2.73 mₑ in the ab plane and 2900 along c, with a harmonic mean of 4.10. Their density-of-states mass, with all bands and valleys, is 9.79 mₑ. Two bands of one spin meet at the edge, to within 5 meV.", "Holes: 8.18 mₑ in the ab plane and 660 along c, with a harmonic mean of 12.2. Their density-of-states mass, with all bands and valleys, is 12.9 mₑ. At the edge's own wavevector, the next band of its spin lies 0.90 eV lower. Among the states within 0.1 eV of the edge, that vertical distance falls to about 0.81 eV.", "The gap of these bands, 0.56 eV, is well under HSE06's, 2.51, so their edges may be other states than the real ones, or have other shapes.", "The magnetic cell is twice as large as the crystal's primitive cell. That folds the bands, so the next band can be the same one, brought from another wavevector.", "The remaining notes are on the crystal's structure and ground state.", "The ground state's moments on plutonium are the spins alone, without the orbital moments that spin–orbit coupling brings. The real moments on plutonium, and their order, may be quite different, or they may vanish."], "on_the_method": {"known_error": "We have no test on magnets or on bands as narrow as its electrons' and holes', whose masses depend strongly on the functional, and whose real carriers often hop as small polarons."}}, "run_times": {"this_property": ["r²SCAN single point with band energies, 6 runs (14 atoms, 400 k-points, spin-polarised): from 37 s (bands at 111 k-points) to 1.8 min (bands at 320 k-points) on 16 vCPUs, summing to 5.3 min.", "BoltzTraP2, band interpolation and Boltzmann transport (14 atoms, 6 bands, 363 irreducible k-points): 4 s on 4 vCPUs (Intel Xeon).", "Together these used 85 vCPU-minutes."]}}